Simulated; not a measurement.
{"series": "Capture at the (+3/+2) level of Br on an anion's site, in several hosts", "what_changes": "the host", "about": "These values are gathered from the members' own records, and the series may have further members that aren't given here. A pair of members is compared in the methods that have both. The methods disagree on it if two put it in opposite orders, each by more than any stated margin, and it's otherwise too close to tell if one is within that margin. Signs are counted likewise. A percentage is null where the mean size is within the margin. Agreement between methods doesn't show that they're right.", "quantities": [{"quantity": "the level above the valence band, in eV", "methods_and_checks": ["DFT, in supercells of 120 to 224 sites, with the screened hybrid HSE06, r²SCAN with 1/ε∞ of exact exchange (DD-r²SCAN), the middle-range hybrid HISS and plain r²SCAN. Each has its own band edges and its own curves, along the line between the two charges' minima. A small v is a vacancy. HSE06's levels passed their lab check, missing 55 measured ones, mostly in Si, Ge and GaN, by 0.13 eV on average (10% of the gap), while HISS's and r²SCAN's failed it. HSE06's differences within a host missed by 0.14 eV, nearly their own mean size, its only three in oxides were about 0.4 eV too shallow, and no gate oxide or silicon nitride was checked."], "members": [{"member": "Br_O in bixbyite In₂O₃", "note": "Its own record has further notes. It's outside the gap in r²SCAN.", "HSE06": 0.34, "DD-r²SCAN": 0.61, "HISS": 0.77, "r²SCAN": -0.56}, {"member": "Br_O in β-Ga₂O₃", "note": "It lies on site 1 of O's 3 kinds (3 Ga at a mean 1.91 Å in the crystal). +2 is never the stable charge.", "HSE06": 0.59, "DD-r²SCAN": 1.0, "HISS": 1.11}, {"member": "Br_O in monoclinic HfO₂", "note": "It lies on site 2 of O's 2 kinds (3 Hf at a mean 2.08 Å in the crystal). +2 is never the stable charge. Its own record has further notes. In Br_O(+3), Br has left its site. In Br_O(+2), Br has left its site.", "HSE06": 1.18, "DD-r²SCAN": 1.4, "HISS": 1.6}, {"member": "Br_O in α-Al₂O₃", "note": "+3 is never the stable charge. +2 is never the stable charge. Its own record has further notes. It's outside the gap in r²SCAN.", "HSE06": 0.65, "DD-r²SCAN": 1.7, "HISS": 1.15, "r²SCAN": -0.03}]}, {"quantity": "the mean of the two charges' relaxation energies, in eV", "methods_and_checks": ["DFT, in supercells of 120 to 224 sites, with the screened hybrid HSE06, r²SCAN with 1/ε∞ of exact exchange (DD-r²SCAN), the middle-range hybrid HISS and plain r²SCAN. Each has its own band edges and its own curves, along the line between the two charges' minima. A small v is a vacancy. These missed their lab check: 20 in HSE06, mostly in GaN, were too large by 0.17 eV on average (53% of their mean), as an offset and not a factor, though changes within a host were good to 28%."], "members": [{"member": "Br_O in bixbyite In₂O₃", "note": "Its own record has further notes. HSE06's and r²SCAN's rest on an extended curve. In DD-r²SCAN the relaxation energy of Br_O(+3) is from a calculated point that the curves leave out, where the carrier has partly spread.", "HSE06": 1.88, "DD-r²SCAN": 2.0, "HISS": 2.25}, {"member": "Br_O in β-Ga₂O₃", "note": "It lies on site 1 of O's 3 kinds (3 Ga at a mean 1.91 Å in the crystal). +2 is never the stable charge. HSE06's, DD-r²SCAN's and HISS's rest on an extended curve.", "HSE06": 2.41, "DD-r²SCAN": 2.82, "HISS": 3.08}, {"member": "Br_O in monoclinic HfO₂", "note": "It lies on site 2 of O's 2 kinds (3 Hf at a mean 2.08 Å in the crystal). +2 is never the stable charge. Its own record has further notes. In Br_O(+3), Br has left its site. In Br_O(+2), Br has left its site. r²SCAN's rests on an extended curve.", "HSE06": 2.48, "DD-r²SCAN": 2.64, "HISS": 2.92, "r²SCAN": 2.0}, {"member": "Br_O in α-Al₂O₃", "note": "+3 is never the stable charge. +2 is never the stable charge. Its own record has further notes. r²SCAN's rests on an extended curve.", "HSE06": 1.27, "DD-r²SCAN": 1.63, "HISS": 1.6, "r²SCAN": 0.93}]}, {"quantity": "the classical barrier to capturing an electron, in eV, where the level is in the gap and the curves give one under 2.5", "methods_and_checks": ["DFT, in supercells of 120 to 224 sites, with the screened hybrid HSE06, r²SCAN with 1/ε∞ of exact exchange (DD-r²SCAN), the middle-range hybrid HISS and plain r²SCAN. Each has its own band edges and its own curves, along the line between the two charges' minima. A small v is a vacancy. These missed their lab check: half of 16 in HSE06 were 0.12 to 2.3 eV where the measured activation energy is under 0.09, so a high one doesn't show that the real capture is slow."], "members": [{"member": "Br_O in bixbyite In₂O₃", "note": "Its own record has further notes. HSE06's, DD-r²SCAN's and HISS's rest on an extended curve.", "HSE06": 0.01, "HISS": 0.05}, {"member": "Br_O in β-Ga₂O₃", "note": "It lies on site 1 of O's 3 kinds (3 Ga at a mean 1.91 Å in the crystal). +2 is never the stable charge. HSE06's, DD-r²SCAN's and HISS's rest on an extended curve."}, {"member": "Br_O in monoclinic HfO₂", "note": "It lies on site 2 of O's 2 kinds (3 Hf at a mean 2.08 Å in the crystal). +2 is never the stable charge. Its own record has further notes. In Br_O(+3), Br has left its site. In Br_O(+2), Br has left its site. HSE06's, DD-r²SCAN's, HISS's and r²SCAN's rest on an extended curve."}, {"member": "Br_O in α-Al₂O₃", "note": "+3 is never the stable charge. +2 is never the stable charge. Its own record has further notes. HSE06's is over 2.5. In HSE06 the carrier moves to other atoms on the way to the conduction band, and the curves follow it."}]}, {"quantity": "the classical barrier to capturing a hole, in eV, where the level is in the gap and the curves give one under 2.5", "methods_and_checks": ["DFT, in supercells of 120 to 224 sites, with the screened hybrid HSE06, r²SCAN with 1/ε∞ of exact exchange (DD-r²SCAN), the middle-range hybrid HISS and plain r²SCAN. Each has its own band edges and its own curves, along the line between the two charges' minima. A small v is a vacancy. These missed their lab check: half of 16 in HSE06 were 0.12 to 2.3 eV where the measured activation energy is under 0.09, so a high one doesn't show that the real capture is slow."], "members": [{"member": "Br_O in bixbyite In₂O₃", "note": "Its own record has further notes."}, {"member": "Br_O in β-Ga₂O₃", "note": "It lies on site 1 of O's 3 kinds (3 Ga at a mean 1.91 Å in the crystal). +2 is never the stable charge."}, {"member": "Br_O in monoclinic HfO₂", "note": "It lies on site 2 of O's 2 kinds (3 Hf at a mean 2.08 Å in the crystal). +2 is never the stable charge. Its own record has further notes. In Br_O(+3), Br has left its site. In Br_O(+2), Br has left its site."}, {"member": "Br_O in α-Al₂O₃", "note": "+3 is never the stable charge. +2 is never the stable charge. Its own record has further notes. DD-r²SCAN's rests on an extended curve.", "HSE06": 0.09, "DD-r²SCAN": 0.01, "HISS": 0.03}]}]}